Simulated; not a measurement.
{"formula": "CrIrBr6", "space_group": "C2", "property": "refractive index and optical absorption", "method": {"name": "r²SCAN+U+rVV10 by independent particles, moved to HSE06's gap, without excitons, local fields, phonons or spin–orbit coupling", "program": "dft", "known_error": "We have no test on magnets, and in our tests on 54 other crystals with direct gaps over 1.2 eV, it missed the refractive index measured below the gap by 3% on average."}, "notes": ["In a magnet one shift for all transitions is crude, and those within an ion's own shell, which colour many such crystals, are missing. Local fields would lower the index and the absorption most for light polarised perpendicular to its layers. In our tests on four layered semiconductors, that index less the one within the layers was 0.2 to 0.6 too high, so a large birefringence may be half the real one, and a small one many times too small or of the wrong sign. If p, d or f levels of Ir form a band edge, spin–orbit coupling mixes them, which can brighten a weak or forbidden transition, though not one that parity forbids.", "Spin–orbit coupling, which is left out, narrows the band gap by an estimated 0.07 eV, and may move the onsets by as much.", "The onsets share the error of HSE06's gap. In our tests on 44 magnetic insulators of 3d metals, HSE06 missed the measured gap, mostly an edge of absorption, by 0.7 eV on average, and was usually too wide.", "Coordinates of k are in the reciprocal axes of the conventional cell.", "The remaining notes are on the crystal's structure and ground state.", "In our tests on five chlorides and bromides, the gap in r²SCAN with a U was up to 1.5 eV too narrow.", "r²SCAN+U+rVV10 can choose the wrong magnetic order, or give one to a crystal that really has none."], "caution": "The crystal's structure or ground state is in some doubt; see the notes after the results.", "structure": {"cell": {"a": 6.315, "b": 10.933, "c": 6.427, "beta": 108.22}, "sites": [["Cr", "2a", 0, 0, 0], ["Ir", "2a", 0, 0.6668, 0], ["Br", "4c", 0.2245, 0.8321, 0.2354], ["Br", "4c", 0.2496, 0.6594, 0.767], ["Br", "4c", 0.2534, 0.0085, 0.7669]], "relaxed_in": "r²SCAN+U+rVV10 (U = 1 eV on Cr)", "starting_structure": "a calculated one from the Open Quantum Materials Database"}, "values": {"refractive_index_at_long_wavelengths": 2.28, "electronic_permittivity": 5.2, "refractive_index_at_589_nm": 2.46, "refractive_index_at_589_nm_by_polarisation": {"nearly perpendicular to the ab plane": 2.33, "along b": 2.51, "at 3° from a": 2.52}, "birefringence_at_long_wavelengths": 0.135, "birefringence_at_589_nm": 0.188, "abbe_number": null, "onset_of_direct_absorption_at_1_per_μm_eV": 2.46, "onset_above_band_gap_eV": 0.13, "onset_of_direct_absorption_at_10_per_μm_eV": 2.77, "direct_absorption_at_589_nm_per_μm": 0, "efficiency_of_an_ideal_solar_cell_0.5_μm_thick_by_direct_absorption_percent": 12.3}, "ground_state": {"method": "r²SCAN+U+rVV10", "program": "dft", "energy_above_hull_meV_per_atom": 7, "magnetic_order": "ferromagnetic", "kind_of_order_is_decided_in_this_method": false}, "notes_on_the_results": {"notes": ["Every transition is moved up by 1.03 eV, which makes the least direct gap 2.45 eV, as in HSE06. The band gap in HSE06 is 2.34 eV, and without phonons nothing is absorbed between the two.", "The transition across r²SCAN+U+rVV10's least direct gap, at the zone-boundary point k = (0.5, 0.5, 0), is weak: its Kane energy 2|p|²/m is 0.11 eV, as a mean over polarisations. The first transition at that point whose mean Kane energy is 1 eV or more lies 2.23 eV higher.", "The polarisations' onsets lie close together: their spread, from where one reaches 1 per μm to where all do, is 0.04 eV.", "Up to 9 eV, the mean ε₂, smoothed by 0.1 eV, has 5 peaks, of which the lowest in energy and the most prominent are 1.6 at 2.8 eV, 3.9 at 3.7 eV, 6.0 at 4.7 eV and 6.7 at 5.6 eV.", "The mean index rises by 0.2972 from 656 to 486 nm, for an Abbe number of 4.9, which doesn't count, since the crystal absorbs at or near those wavelengths.", "Sunlight (AM1.5G) offers 8.4 mA/cm² above the band gap of 2.34 eV, of which a film 500 nm thick on a mirror, with no reflection at its front, absorbs 6.6 by direct transitions. With only the radiative loss of a perfect absorber with that gap, a film's efficiency would be 12.3%.", "The remaining notes are on the crystal's structure and ground state.", "The magnetic order is undecided, since the lowest states are too close to rank with confidence.", "The gap depends on the order: in r²SCAN+U+rVV10 and on the same k-points, another state, with opposed spins and no net moment, has a gap that is 0.14 eV wider."]}, "run_times": {"this_property": ["HSE06 single point with band energies (8 atoms, 36 k-points, bands at 5 k-points, spin-polarised): 19 s on 16 vCPUs (AMD EPYC).", "r²SCAN+U+rVV10 single point with independent-particle optics (8 atoms, 192 k-points, 87 bands, k·p interpolation between the k-points, spin-polarised): 33 s on 16 vCPUs (AMD EPYC).", "r²SCAN+U+rVV10 single point with independent-particle optics (8 atoms, 192 k-points, 1 k-point for the optics, 23 empty bands, spin-polarised): 28 s on 16 vCPUs (AMD EPYC).", "Together these used 21 vCPU-minutes."]}}